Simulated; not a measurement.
{"series": "A free film of a compound in the phase monoclinic (P2₁/c) with (110) faces, 8 layers of cations thick, at its crystal's own lattice, with 2 × (O replaced by 2 F) on each face of the cell", "what_changes": "the compound", "about": "These values are gathered from the members' own records, and the series may have further members that aren't given here. A pair of members is compared in the methods that have both. The methods disagree on it if two put it in opposite orders, each by more than any stated margin, and it's otherwise too close to tell if one is within that margin. Signs are counted likewise. A percentage is null where the mean size is within the margin. Agreement between methods doesn't show that they're right.", "quantities": [{"quantity": "the mean surface energy of its two faces, against free HF and H2O at 0 K, in J/m²", "methods_and_checks": ["Single points, in VASP unless another code is named, on r²SCAN+rVV10 structures that the learned potential PET-MAD searched, at 0 K with static nuclei. One-shot HSE06 is HSE06's energy and levels on r²SCAN+rVV10's orbitals, without self-consistency. It hasn't been checked against measurements. A search with twice the effort, from another seed, found a lower form, by over 0.02 J/m², in 3 of 34 films with an ending or moved ions that keep their phase. The largest gain was 0.09 J/m², or 8% of their mean surface energy. The records give the forms so found, but a film with no such start may have missed as much."], "members": [{"member": "HfO2", "r²SCAN+rVV10": -0.168, "r²SCAN": -0.359, "PBEsol": -0.27, "LDA": -0.248, "one-shot HSE06": -0.335}, {"member": "ZrO2", "r²SCAN+rVV10": -0.253, "r²SCAN": -0.429, "PBEsol": -0.344, "LDA": -0.318, "one-shot HSE06": -0.407}, {"member": "Hf0.5Zr0.5O2", "r²SCAN+rVV10": -0.214, "r²SCAN": -0.398, "PBEsol": -0.309, "LDA": -0.284, "one-shot HSE06": -0.374}], "agreement": {"margin": 0.02, "all methods": {"on_each_member's_sign": {"agree": 3, "disagree": 0}, "on_each_pair's_order": {"agree": 3, "disagree": 0}}, "r²SCAN against r²SCAN+rVV10": {"on_each_member's_sign": {"agree": 3, "disagree": 0}, "on_each_pair's_order": {"agree": 3, "disagree": 0}, "mean_difference": -0.184, "mean_absolute_difference_as_percent_of_the_mean_size": 86.8, "mean_absolute_difference_in_changes_between_members_as_percent_of_their_mean_size": 17.6}, "PBEsol against r²SCAN+rVV10": {"on_each_member's_sign": {"agree": 3, "disagree": 0}, "on_each_pair's_order": {"agree": 3, "disagree": 0}, "mean_difference": -0.096, "mean_absolute_difference_as_percent_of_the_mean_size": 45.4, "mean_absolute_difference_in_changes_between_members_as_percent_of_their_mean_size": 12.9}, "LDA against r²SCAN+rVV10": {"on_each_member's_sign": {"agree": 3, "disagree": 0}, "on_each_pair's_order": {"agree": 3, "disagree": 0}, "mean_difference": -0.0717, "mean_absolute_difference_as_percent_of_the_mean_size": 33.9, "mean_absolute_difference_in_changes_between_members_as_percent_of_their_mean_size": 17.6}, "one-shot HSE06 against r²SCAN+rVV10": {"on_each_member's_sign": {"agree": 3, "disagree": 0}, "on_each_pair's_order": {"agree": 3, "disagree": 0}, "mean_difference": -0.16, "mean_absolute_difference_as_percent_of_the_mean_size": 75.7, "mean_absolute_difference_in_changes_between_members_as_percent_of_their_mean_size": 15.3}}}, {"quantity": "the film's energy over the compound's usual crystal, against free HF and H2O at 0 K, in meV per cation", "methods_and_checks": ["Single points, in VASP unless another code is named, on r²SCAN+rVV10 structures that the learned potential PET-MAD searched, at 0 K with static nuclei. One-shot HSE06 is HSE06's energy and levels on r²SCAN+rVV10's orbitals, without self-consistency. It hasn't been checked against measurements. A search with twice the effort, from another seed, found a lower form, by over 0.02 J/m², in 3 of 34 films with an ending or moved ions that keep their phase. The largest gain was 0.09 J/m², or 8% of their mean surface energy. The records give the forms so found, but a film with no such start may have missed as much."], "members": [{"member": "HfO2", "r²SCAN+rVV10": -49.5, "r²SCAN": -106.2, "PBEsol": -79.7, "LDA": -73.3, "one-shot HSE06": -98.8}, {"member": "ZrO2", "r²SCAN+rVV10": -76.1, "r²SCAN": -129.1, "PBEsol": -103.5, "LDA": -95.6, "one-shot HSE06": -122.5}, {"member": "Hf0.5Zr0.5O2", "r²SCAN+rVV10": -63.3, "r²SCAN": -118.4, "PBEsol": -92.1, "LDA": -84.5, "one-shot HSE06": -111.3}], "agreement": {"margin": 3.0, "all methods": {"on_each_member's_sign": {"agree": 3, "disagree": 0}, "on_each_pair's_order": {"agree": 3, "disagree": 0}}, "r²SCAN against r²SCAN+rVV10": {"on_each_member's_sign": {"agree": 3, "disagree": 0}, "on_each_pair's_order": {"agree": 3, "disagree": 0}, "mean_difference": -54.9, "mean_absolute_difference_as_percent_of_the_mean_size": 87.2, "mean_absolute_difference_in_changes_between_members_as_percent_of_their_mean_size": 13.9}, "PBEsol against r²SCAN+rVV10": {"on_each_member's_sign": {"agree": 3, "disagree": 0}, "on_each_pair's_order": {"agree": 3, "disagree": 0}, "mean_difference": -28.8, "mean_absolute_difference_as_percent_of_the_mean_size": 45.7, "mean_absolute_difference_in_changes_between_members_as_percent_of_their_mean_size": 10.5}, "LDA against r²SCAN+rVV10": {"on_each_member's_sign": {"agree": 3, "disagree": 0}, "on_each_pair's_order": {"agree": 3, "disagree": 0}, "mean_difference": -21.5, "mean_absolute_difference_as_percent_of_the_mean_size": 34.1, "mean_absolute_difference_in_changes_between_members_as_percent_of_their_mean_size": 16.2}, "one-shot HSE06 against r²SCAN+rVV10": {"on_each_member's_sign": {"agree": 3, "disagree": 0}, "on_each_pair's_order": {"agree": 3, "disagree": 0}, "mean_difference": -47.9, "mean_absolute_difference_as_percent_of_the_mean_size": 76.1, "mean_absolute_difference_in_changes_between_members_as_percent_of_their_mean_size": 10.9}}}, {"quantity": "the film's gap, in eV", "methods_and_checks": ["Single points, in VASP unless another code is named, on r²SCAN+rVV10 structures that the learned potential PET-MAD searched, at 0 K with static nuclei. One-shot HSE06 is HSE06's energy and levels on r²SCAN+rVV10's orbitals, without self-consistency. The crystals' ionisation energies in HSE06, one-shot or self-consistent, against 9 from photoemission on oxides and GaN: 7% off on average (our mark is 10%), and 3 are too large in size; the changes between them are 71% off (mark 50%), and 24 of 27 go the right way. This missed our marks. A search with twice the effort, from another seed, found a lower form, by over 0.02 J/m², in 3 of 34 films with an ending or moved ions that keep their phase. The largest gain was 0.09 J/m², or 8% of their mean surface energy. The records give the forms so found, but a film with no such start may have missed as much. One-shot gaps are wider than self-consistent ones by 10% in TiO2, 32% in CeO2, and within 5% of them in our other compounds that had both."], "members": [{"member": "HfO2", "r²SCAN+rVV10": 4.79, "one-shot HSE06": 6.01}, {"member": "ZrO2", "r²SCAN+rVV10": 4.37, "one-shot HSE06": 5.55}, {"member": "Hf0.5Zr0.5O2", "r²SCAN+rVV10": 4.54, "one-shot HSE06": 5.73}], "agreement": {"margin": 0.05, "one-shot HSE06 against r²SCAN+rVV10": {"on_each_member's_sign": {"agree": 3, "disagree": 0}, "on_each_pair's_order": {"agree": 3, "disagree": 0}, "mean_difference": 1.2, "mean_absolute_difference_as_percent_of_the_mean_size": 26.2, "mean_absolute_difference_in_changes_between_members_as_percent_of_their_mean_size": 9.5}}}, {"quantity": "the crystal's ionisation energy through the film's faces, as their mean, in eV", "methods_and_checks": ["Single points, in VASP unless another code is named, on r²SCAN+rVV10 structures that the learned potential PET-MAD searched, at 0 K with static nuclei. One-shot HSE06 is HSE06's energy and levels on r²SCAN+rVV10's orbitals, without self-consistency. The crystals' ionisation energies in HSE06, one-shot or self-consistent, against 9 from photoemission on oxides and GaN: 7% off on average (our mark is 10%), and 3 are too large in size; the changes between them are 71% off (mark 50%), and 24 of 27 go the right way. This missed our marks. A search with twice the effort, from another seed, found a lower form, by over 0.02 J/m², in 3 of 34 films with an ending or moved ions that keep their phase. The largest gain was 0.09 J/m², or 8% of their mean surface energy. The records give the forms so found, but a film with no such start may have missed as much. One-shot gaps are wider than self-consistent ones by 10% in TiO2, 32% in CeO2, and within 5% of them in our other compounds that had both."], "members": [{"member": "HfO2", "r²SCAN+rVV10": 9.83, "one-shot HSE06": 10.57}, {"member": "ZrO2", "r²SCAN+rVV10": 9.66, "one-shot HSE06": 10.39}, {"member": "Hf0.5Zr0.5O2", "r²SCAN+rVV10": 9.74, "one-shot HSE06": 10.47}], "agreement": {"margin": 0.05, "one-shot HSE06 against r²SCAN+rVV10": {"on_each_member's_sign": {"agree": 3, "disagree": 0}, "on_each_pair's_order": {"agree": 3, "disagree": 0}, "mean_difference": 0.733, "mean_absolute_difference_as_percent_of_the_mean_size": 7.5, "mean_absolute_difference_in_changes_between_members_as_percent_of_their_mean_size": 5.9}}}, {"quantity": "the energy of the change from the bare film, against free HF and H2O at 0 K, in eV for each (O replaced by 2 F)", "methods_and_checks": ["Single points, in VASP unless another code is named, on r²SCAN+rVV10 structures that the learned potential PET-MAD searched, at 0 K with static nuclei. One-shot HSE06 is HSE06's energy and levels on r²SCAN+rVV10's orbitals, without self-consistency. It hasn't been checked against measurements. A search with twice the effort, from another seed, found a lower form, by over 0.02 J/m², in 3 of 34 films with an ending or moved ions that keep their phase. The largest gain was 0.09 J/m², or 8% of their mean surface energy. The records give the forms so found, but a film with no such start may have missed as much."], "members": [{"member": "HfO2", "r²SCAN+rVV10": -2.444, "r²SCAN": -2.39, "PBEsol": -2.127, "LDA": -2.325, "one-shot HSE06": -2.187}, {"member": "ZrO2", "r²SCAN+rVV10": -2.363, "r²SCAN": -2.311, "PBEsol": -2.065, "LDA": -2.263, "one-shot HSE06": -2.141}, {"member": "Hf0.5Zr0.5O2", "r²SCAN+rVV10": -2.406, "r²SCAN": -2.353, "PBEsol": -2.098, "LDA": -2.293, "one-shot HSE06": -2.166}], "agreement": {"margin": 0.03, "all methods": {"on_each_member's_sign": {"agree": 3, "disagree": 0}, "on_each_pair's_order": {"agree": 1, "disagree": 0, "too_close_to_tell": 2}}, "r²SCAN against r²SCAN+rVV10": {"on_each_member's_sign": {"agree": 3, "disagree": 0}, "on_each_pair's_order": {"agree": 3, "disagree": 0}, "mean_difference": 0.053, "mean_absolute_difference_as_percent_of_the_mean_size": 2.2, "mean_absolute_difference_in_changes_between_members_as_percent_of_their_mean_size": 2.5}, "PBEsol against r²SCAN+rVV10": {"on_each_member's_sign": {"agree": 3, "disagree": 0}, "on_each_pair's_order": {"agree": 2, "disagree": 0, "too_close_to_tell": 1}, "mean_difference": 0.308, "mean_absolute_difference_as_percent_of_the_mean_size": 12.8, "mean_absolute_difference_in_changes_between_members_as_percent_of_their_mean_size": 23.5}, "LDA against r²SCAN+rVV10": {"on_each_member's_sign": {"agree": 3, "disagree": 0}, "on_each_pair's_order": {"agree": 2, "disagree": 0, "too_close_to_tell": 1}, "mean_difference": 0.111, "mean_absolute_difference_as_percent_of_the_mean_size": 4.6, "mean_absolute_difference_in_changes_between_members_as_percent_of_their_mean_size": 23.5}, "one-shot HSE06 against r²SCAN+rVV10": {"on_each_member's_sign": {"agree": 3, "disagree": 0}, "on_each_pair's_order": {"agree": 1, "disagree": 0, "too_close_to_tell": 2}, "mean_difference": 0.24, "mean_absolute_difference_as_percent_of_the_mean_size": 10.0, "mean_absolute_difference_in_changes_between_members_as_percent_of_their_mean_size": 43.2}}}, {"quantity": "the mean surface stress, in N/m", "methods_and_checks": ["Single points, in VASP unless another code is named, on r²SCAN+rVV10 structures that the learned potential PET-MAD searched, at 0 K with static nuclei. One-shot HSE06 is HSE06's energy and levels on r²SCAN+rVV10's orbitals, without self-consistency. It hasn't been checked against measurements. A search with twice the effort, from another seed, found a lower form, by over 0.02 J/m², in 3 of 34 films with an ending or moved ions that keep their phase. The largest gain was 0.09 J/m², or 8% of their mean surface energy. The records give the forms so found, but a film with no such start may have missed as much."], "members": [{"member": "HfO2", "r²SCAN+rVV10": -0.35}, {"member": "ZrO2", "r²SCAN+rVV10": -0.3}, {"member": "Hf0.5Zr0.5O2", "r²SCAN+rVV10": -0.28}]}]}